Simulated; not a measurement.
{"formula": "Sc6Ge2Te3S", "space_group": "C2/m", "property": "orbital make-up of the electronic states", "method": {"name": "r²SCAN, with Löwdin's projections of the states", "program": "our DFT code", "known_error": "In our tests on 61 crystals, our DFT code and VASP agreed within 0.05 eV on a centre and 1 point on a share nine times in ten, but another choice of orbitals often changes a share by 10 to 60% of itself, and typically moves a centre by 0.1 eV, or by 0.3 for an early metal's d and 0.7 for a metal's p."}, "notes": ["Our DFT code projects the states on free atoms' orbitals, made orthogonal by Löwdin's method, and our own script averages over energy, so counts and shares are approximate.", "A shell's centre is the mean energy of the middle 80% of its filled states, over all its element's atoms, and its marks are the means around their 10% and 90% points. Its count includes its share of the bonds, so a formally empty shell has one too.", "Energies are from the Fermi level, and states are counted down to −17 eV. A shell may have gaps between its marks, so its centre is a mean and needn't be a level. Weight in a distant band can pull a mark far out, and the centre too.", "Densities of states are of both spins, and are converged to about 5%, except beside narrow peaks and in dips. Those at the Fermi level are averaged over about 0.1 eV, so beside a steep edge they take in its tail.", "The rest of the states lies in shells that aren't named, such as most elements' outer s, or in no orbital, as between the atoms. Most metals' empty p shells aren't projected on, so their neighbours' counts and shares take in part of that weight.", "The d shell of Sc is wide enough to take in part of the neighbours' states, so its weight in the filled states and at the Fermi level can be too high.", "These states are calculated without spin–orbit coupling, which would split Te 5p."], "structure": {"cell": {"a": 17.555, "b": 3.968, "c": 8.081, "beta": 104.84}, "sites": [["Sc", "4i", 0.1586, 0, 0.6019], ["Sc", "4i", 0.1734, 0, 0.0628], ["Sc", "4i", 0.4909, 0, 0.2728], ["Ge", "4i", 0.3339, 0, 0.1698], ["Te", "2a", 0, 0, 0], ["Te", "4i", 0.3347, 0, 0.6662], ["S", "2c", 0, 0, 0.5]], "relaxed_in": "r²SCAN", "starting_structure": "a calculated one from the Alexandria database"}, "values": {"filled_shells": {"Sc 3d": {"electrons_per_atom": 1.8, "centre_eV": -2.68, "lower_mark_eV": -7.3, "upper_mark_eV": -0.4}, "Ge 4s": {"electrons_per_atom": 1.4, "centre_eV": -8.64, "lower_mark_eV": -9.2, "upper_mark_eV": -7.2}, "Ge 4p": {"electrons_per_atom": 3.4, "centre_eV": -2.15, "lower_mark_eV": -4.2, "upper_mark_eV": -1.3}, "Te 5s": {"electrons_per_atom": 1.7, "centre_eV": -12.32, "lower_mark_eV": -12.9, "upper_mark_eV": -11.2}, "Te 5p": {"electrons_per_atom": 4.7, "centre_eV": -3.92, "lower_mark_eV": -5.5, "upper_mark_eV": -2.3}, "S 3p": {"electrons_per_atom": 4.8, "centre_eV": -5.34, "lower_mark_eV": -6.1, "upper_mark_eV": -4.0}}, "states_at_the_fermi_level_per_eV_per_atom": 0.38, "mean_states_per_eV_per_atom_in_ranges_from_the_fermi_level": {"−1.5 to 0 eV": 0.26, "−0.3 to 0 eV": 0.32, "0 to 0.3 eV": 0.4, "0 to 1.5 eV": 0.8}, "shares_at_the_fermi_level_percent": {"Sc 3d": 85, "Te 5p": 5, "Ge 4p": 4, "S 3p": 1, "the rest": 6}, "states_at_the_fermi_level_per_eV_per_atom_of_its_element": {"Sc 3d": 0.64, "Ge 4s": 0.003, "Ge 4p": 0.083, "Te 5s": 0.002, "Te 5p": 0.068, "S 3p": 0.028}}, "ground_state": {"method": "r²SCAN", "program": "our DFT code", "energy_above_hull_meV_per_atom": 17, "magnetic_order": "none"}, "notes_on_the_results": {"notes": ["Within 1.5 eV of the Fermi level the density of states, per eV and atom and averaged over about 0.1 eV, is highest (1.76) at the upper end of that range. Within 1.5 eV of the Fermi level it is lowest (0.12) at −0.70 eV."]}, "run_times": {"this_property": ["Our DFT code, r²SCAN single point with density of states (12 atoms, 405 k-points, 2,601-point k-mesh for the density of states): 86 s on 16 vCPUs (AMD EPYC)."]}}